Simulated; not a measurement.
{"formula": "SO3", "space_group": "P2_1/c", "property": "electronic permittivity and Born charges", "method": {"name": "HSE06 perturbation theory, with the ions held, on the structure from r²SCAN+rVV10", "program": "dft", "known_error": "In our tests of HSE06 on 19 crystals without moments, the electronic permittivity was typically 2% from the measured one, and at worst 35% too low."}, "notes": ["The indices and the reflectance, at normal incidence, hold well below the gap and above the vibrations, and the polarisability is by Clausius and Mossotti's relation. A single permittivity is a mean over directions, and the single index and the reflectance follow from the mean electronic permittivity. The principal indices are listed lowest first, and the birefringence is their spread.", "Tensors have x along a and y in the plane of a and b, and a Born tensor is that of the atom at its site's listed position, with a row for each direction of the field. An element's sites are numbered in the structure's order.", "The structure's stability wasn't tested in HSE06.", "The remaining notes are on the crystal's structure and ground state.", "The gap in r²SCAN+rVV10 is typically 20 to 30% too narrow, by our tests."], "values": {"electronic_permittivity": 2.42, "refractive_index": 1.55, "principal_refractive_indices": [1.507, 1.544, 1.612], "birefringence": 0.105, "reflectance_below_the_gap": 0.047, "electronic_polarisability_Å3_per_formula_unit": 3.89, "electronic_permittivity_tensor": [[2.37, 0, 0.04], [0, 2.6, 0], [0.04, 0, 2.28]], "born_charges_e": [{"site": "S", "mean": 3.36, "tensor": [[3.25, -0.1, 0.25], [0.42, 4.1, -0.93], [0.24, 0.3, 2.73]]}, {"site": "O1", "mean": -1.48, "tensor": [[-1.41, -0.77, -0.26], [-1.26, -2.18, -0.49], [-0.26, -0.3, -0.86]]}, {"site": "O2", "mean": -0.94, "tensor": [[-0.76, -0.08, -0.24], [-0.06, -0.96, -0.08], [-0.11, -0.3, -1.1]]}, {"site": "O3", "mean": -0.94, "tensor": [[-1.08, -0.28, 0.25], [-0.08, -0.96, 0.03], [0.12, 0.18, -0.77]]}]}, "structure": {"cell": {"a": 6.062, "b": 4.03, "c": 8.85, "beta": 109.95}, "sites": [["S", "4e", 0.1807, 0.024, 0.295], ["O", "4e", 0.0029, 0.2268, 0.6645], ["O", "4e", 0.2868, 0.1961, 0.4403], ["O", "4e", 0.2977, 0.6472, 0.7059]], "relaxed_in": "r²SCAN+rVV10", "starting_structure": "a measured one from the Crystallography Open Database"}, "ground_state": {"method": "r²SCAN+rVV10", "program": "dft", "energy_above_hull_meV_per_atom": 0, "magnetic_order": "none"}, "notes_on_the_results": {"notes": ["The remaining notes are on the crystal's structure and ground state.", "Its volume ends 8% smaller than in the measured structure from which it began. The calculation leaves out thermal and zero-point expansion."]}, "run_times": {"this_property": ["HSE06 single point (16 atoms, 12 k-points): 10 s on 16 vCPUs (AMD EPYC).", "HSE06 DFPT permittivity and Born charges with their ground state (16 atoms, 12 k-points): 2.6 min on 16 vCPUs (AMD EPYC).", "Together these used 44 vCPU-minutes."]}}